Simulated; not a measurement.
{"formula": "MnAlSi", "space_group": "I4mm", "property": "electronic permittivity and Born charges", "method": {"name": "HSE06 perturbation theory, with the ions held, on the structure from r²SCAN", "program": "dft", "known_error": "In our tests of HSE06 on 19 crystals without moments, the electronic permittivity was typically 2% from the measured one, and at worst 35% too low."}, "notes": ["The indices and the reflectance, at normal incidence, hold well below the gap and above the vibrations, and the polarisability is by Clausius and Mossotti's relation. A single permittivity is a mean over directions, and the single index and the reflectance follow from the mean electronic permittivity. The principal indices are listed lowest first, and the birefringence is their spread.", "Tensors have x along a and y in the plane of a and b, and a Born tensor is that of the atom at its site's listed position, with a row for each direction of the field.", "The structure's stability wasn't tested in HSE06.", "The remaining notes are on the crystal's structure and ground state.", "In an intermetallic compound, boride, carbide or silicide of a transition metal, the gap in r²SCAN can be too wide as well as too narrow."], "caution": "Some of these results are doubtful; see the notes after them.", "values": {"electronic_permittivity": 16.7, "refractive_index": 4.09, "principal_refractive_indices": [4.045, 4.113, 4.113], "birefringence": 0.067, "reflectance_below_the_gap": 0.369, "electronic_polarisability_Å3_per_formula_unit": 7.14, "electronic_permittivity_tensor": [[16.9, 0, 0], [0, 16.9, 0], [0, 0, 16.4]], "born_charges_e": [{"site": "Mn", "mean": -6.7, "tensor": [[-7.13, 0, 0], [0, -7.13, 0], [0, 0, -5.83]]}, {"site": "Al", "mean": 3.0, "tensor": [[3.09, 0, 0], [0, 3.09, 0], [0, 0, 2.82]]}, {"site": "Si", "mean": 3.69, "tensor": [[4.04, 0, 0], [0, 4.04, 0], [0, 0, 3.01]]}]}, "structure": {"cell": {"a": 2.998, "c": 7.924}, "sites": [["Mn", "2a", 0, 0, 0], ["Al", "2a", 0, 0, 0.3272], ["Si", "2a", 0, 0, 0.6419]], "relaxed_in": "r²SCAN", "starting_structure": "a calculated one from the Alexandria database"}, "ground_state": {"method": "r²SCAN", "program": "dft", "energy_above_hull_meV_per_atom": 29, "magnetic_order": "none"}, "notes_on_the_results": {"notes": ["Where the gap without exact exchange is narrow or closed, as it is here, HSE06's electronic permittivity can be far off.", "The remaining notes are on the crystal's structure and ground state.", "The crystal lies 29 meV per atom above another structure of this formula, one from our own calculations in space group P4/nmm."]}, "run_times": {"this_property": ["HSE06 single point (3 atoms, 200 k-points): 8 s on 16 vCPUs (AMD EPYC).", "HSE06 DFPT permittivity and Born charges with their ground state (3 atoms, 200 k-points, 640-point k-mesh for the field's response in a reduced basis, 4×4×4 k-mesh for the exact exchange in that response): 5.5 min on 16 vCPUs (AMD EPYC).", "Together these used 90 vCPU-minutes."]}}